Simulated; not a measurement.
{"formula": "TmPO4", "space_group": "I4_1/amd", "property": "the elastic constants, and the bulk, shear and Young's moduli, in a hybrid", "method": {"name": "small strains in a hybrid, starting from the crystal as relaxed in r²SCAN0", "program": "dft", "run_in": "r²SCAN0", "as_run": ["The DFT code strained the relaxed crystal in r²SCAN0. Its stresses are corrected for a coarse k-mesh by runs of r²SCAN."], "in_general": "The crystal is strained slightly along each independent direction, in the hybrid that relaxed it and its own magnetic order. Each cell's atoms are relaxed on a coarse k-mesh, and r²SCAN's change of stress on a fine one corrects for that, except in a magnetic or correlated insulator, or where a strain nearly closes r²SCAN's gap. The moduli are Hill's means at 0 K. The DFT code relaxes the crystal and each strained cell's atoms, and gives the stresses. Our own scripts combine them and fit the constants.", "caveats": ["Our PAW files hold the 4f electrons of Tm in the core, as those of a trivalent ion, so its 4f moments and levels are left out unless a method treats that shell by name."]}, "notes": ["The DFT code strained the relaxed crystal in r²SCAN0. Its stresses are corrected for a coarse k-mesh by runs of r²SCAN."], "caution": "Some of these results are doubtful; see the notes after them.", "values": {"bulk_modulus_in_GPa": 171, "shear_modulus_in_GPa": 79, "Young's_modulus_in_GPa": 205}, "structure": {"origin_choice": 2, "cell": {"a": 6.771, "c": 5.92}, "sites": [["Tm", "4a", 0, 0.75, 0.125], ["P", "4b", 0, 0.25, 0.375], ["O", "16h", 0, 0.0739, 0.2133]], "relaxed_in": "r²SCAN0", "starting_structure": "a measured one from the Crystallography Open Database"}, "notes_on_the_results": {"notes": ["Elastic constants in GPa (atoms relaxed under strains of about 1%, x along a and y in the plane of a and b): C₁₁ = 323, C₁₂ = 35.3, C₁₃ = 111, C₃₃ = 423, C₄₄ = 91.5, C₆₆ = 23.4.", "A polycrystal, by Hill's mean: bulk modulus 171 GPa, shear modulus 79.0 GPa, Young's modulus 205 GPa, Poisson's ratio 0.30. The crystal is so anisotropic that the mean is only a rough guide, since Reuss's and Voigt's bounds put the shear modulus between 62.6 and 95.4 GPa.", "Held at the hybrid's lattice and not its own, and with its atoms relaxed, r²SCAN gives a bulk modulus of 177 GPa and a shear modulus of 77.9 GPa."]}, "run_times": {"this_calculation": ["r²SCAN relaxation in a fixed cell for the elastic constants, 3 runs (12 atoms, 5×5×5 k-mesh): from 9 s (3 steps) to 11 s (4 steps) on 4 vCPUs (AMD EPYC), summing to 31 s.", "r²SCAN relaxation in a fixed cell for the elastic constants, 2 runs (12 atoms, 5×5×5 k-mesh, 5 steps): 7 to 9 s each on 16 vCPUs (AMD EPYC).", "r²SCAN0 relaxation in a fixed cell for the elastic constants, 4 runs (12 atoms, 3×3×3 k-mesh): from 29 s (3 steps) to 3.2 min (5 steps) on 16 vCPUs, summing to 6.2 min.", "r²SCAN single point for the elastic constants, 8 runs (12 atoms): from 4 s (3×3×3 k-mesh) to 7 s (5×5×5 k-mesh) on 4 vCPUs (AMD EPYC), summing to 45 s.", "Together these used 1.8 vCPU-hours."]}}